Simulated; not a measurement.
{"formula": "ZnIn2GeN4", "space_group": "I-42m", "property": "Seebeck coefficient against doping and temperature", "of": {"carriers": "holes"}, "method": {"name": "Boltzmann equation at a constant relaxation time, on HSE06's bands with spin–orbit coupling, as our own script fitted them to its levels and r²SCAN's", "program": "The DFT code and BoltzTraP2 26.3.1", "known_error": "In our tests on 16 doped crystals with gaps under 1 eV in r²SCAN, it missed 66 measured coefficients by 20 μV/K in the median, and nine in ten by under 70."}, "notes": ["BoltzTraP2 interpolated the bands from 215 k-points that symmetry leaves distinct, and misses further points near the edges by about 2 meV.", "Each mass is that of one parabolic band with as many holes and the same conductivity or Seebeck coefficient.", "The values without an axis are for grains of all orientations side by side.", "While one sign of carrier conducts, the coefficient depends on how the relaxation time changes with energy, and not on its length. The second set of values has scattering in proportion to the density of states, which in doped crystals missed measurements by more, nearly always falling short, and sometimes had the wrong sign.", "Doping only moves the Fermi level in the static crystal's bands, which is crude at 10²¹ per cm³. Phonon drag and polarons are left out, and whether the crystal can be so doped or so heated isn't calculated."], "caution": "Some of these results are doubtful; see the notes after them.", "structure": {"cell": {"a": 4.774, "c": 9.396}, "sites": [["Zn", "2a", 0, 0, 0], ["In", "4d", 0, 0.5, 0.25], ["Ge", "2b", 0, 0, 0.5], ["N", "8i", 0.2318, 0.2318, 0.3896]], "relaxed_in": "r²SCAN", "starting_structure": "a calculated one from the Alexandria database"}, "values": {"net_doping_per_cm3": [1e+18, 1e+19, 1e+20, 1e+21], "seebeck_coefficient_microvolt_per_K": {"300 K": [586, 390, 212, 95], "600 K": [719, 522, 328, 160], "900 K": [785, 587, 390, 206]}, "seebeck_coefficient_with_scattering_by_density_of_states_microvolt_per_K": {"300 K": [495, 299, 122, 44], "600 K": [614, 417, 227, 86], "900 K": [677, 492, 297, 129]}, "seebeck_coefficient_by_axis_microvolt_per_K": {"a": {"300 K": [579, 383, 203, 93], "600 K": [713, 516, 323, 160], "900 K": [783, 585, 389, 206]}, "c": {"300 K": [599, 404, 228, 97], "600 K": [729, 531, 337, 160], "900 K": [788, 590, 393, 205]}}, "conductivity_over_relaxation_time_1e18_per_ohm_m_s": {"300 K": [0.031, 0.31, 3.0, 26], "600 K": [0.027, 0.27, 2.6, 24], "900 K": [0.023, 0.23, 2.3, 22]}, "conductivity_over_relaxation_time_by_axis_1e18_per_ohm_m_s": {"a": {"300 K": [0.031, 0.31, 2.9, 23], "600 K": [0.025, 0.25, 2.4, 22], "900 K": [0.021, 0.21, 2.1, 20]}, "c": {"300 K": [0.032, 0.32, 3.1, 32], "600 K": [0.03, 0.3, 3.0, 29], "900 K": [0.027, 0.27, 2.7, 26]}}, "undoped_seebeck_coefficient_microvolt_per_K": {"900 K": -623}, "undoped_seebeck_coefficient_with_scattering_by_density_of_states_microvolt_per_K": {"900 K": -816}, "undoped_seebeck_coefficient_by_axis_microvolt_per_K": {"a": {"900 K": -646}, "c": {"900 K": -575}}, "undoped_conductivity_over_relaxation_time_1e18_per_ohm_m_s": {"900 K": 0.00063}, "undoped_conductivity_over_relaxation_time_by_axis_1e18_per_ohm_m_s": {"a": {"900 K": 0.00064}, "c": {"900 K": 0.00062}}, "undoped_carriers_of_each_sign_per_cm3": {"900 K": 3300000000000000.0}, "fermi_level_below_the_valence_band_top_eV": {"300 K": [-0.1, -0.04, 0.03, 0.14], "600 K": [-0.28, -0.16, -0.04, 0.11], "900 K": [-0.49, -0.31, -0.13, 0.07]}, "conductivity_mass_in_electron_masses": {"300 K": [0.9, 0.91, 0.94, 1.1], "600 K": [1.1, 1.1, 1.1, 1.2], "900 K": [1.2, 1.2, 1.2, 1.3]}, "seebeck_mass_in_electron_masses": {"300 K": [2.0, 2.1, 2.3, 3.4], "600 K": [2.9, 2.9, 3.0, 3.4], "900 K": [3.2, 3.2, 3.2, 3.4]}, "highest_power_factor_over_relaxation_time_1e10_W_per_m_K2_s": {"300 K": 23, "600 K": 62, "900 K": 91}, "doping_at_that_power_factor_per_cm3": {"300 K": 9e+20, "600 K": 1e+21, "900 K": 1e+21}, "seebeck_coefficient_at_that_power_factor_microvolt_per_K": {"300 K": 100, "600 K": 160, "900 K": 206}, "gap_of_these_bands_eV": 1.54}, "ground_state": {"method": "r²SCAN", "program": "dft", "energy_above_hull_meV_per_atom": 47, "magnetic_order": "none"}, "notes_on_the_results": {"notes": ["The bands are r²SCAN's, corrected by a fit to HSE06's own levels at 43 k-points. Near the edges the fit misses a point that is left out of it by about 3 meV, on average.", "The bands have a gap of 1.54 eV, against a gap of 0.77 eV in r²SCAN with spin–orbit coupling.", "Within 0.3 eV of their top, the valence bands have maxima at Γ (one valley, shared by 2 bands).", "At 900 K and light doping, the undoped crystal's own electrons and holes shrink the second set's values, which then hang on the gap.", "The undoped values hang on the gap, and the coefficient above all on the assumption that electrons and holes have the same relaxation time. At 900 K they hold only for a perfect crystal, since a real one's defects can outnumber so few carriers. At 900 K the coefficient can be tens of μV/K off, since the sums count no state over 18 kT from the Fermi level. At 300 and 600 K the gap is too wide for the sums to give them.", "The highest power factor is sought among the dopings of 10¹⁷ to 10²¹ per cm³ that give the coefficient the carriers' own sign, and leave the Fermi level within 0.5 eV of the gap. At 600 and 900 K it is still rising at one of those limits.", "The remaining notes are on the crystal's structure and ground state.", "At its size, the gap in r²SCAN is typically 20 to 40% too narrow, by our tests, and can be under half the real one."]}, "run_times": {"this_property": ["r²SCAN+SOC single point with band energies, 3 runs (8 atoms, 200 k-points): from 14 s (bands at 48 k-points) to 17 s (bands at 121 k-points) on 16 vCPUs, summing to 45 s.", "r²SCAN+SOC single point with band energies, 4 runs (8 atoms, 200 k-points): from 10 s (bands at 9 k-points) to 19 s (bands at 13 k-points) on 4 vCPUs, summing to 54 s.", "Gaussian-process model of a hybrid's correction to the bands, 3 runs: 2 s each on 4 vCPUs (AMD EPYC), summing to 6 s.", "HSE06+SOC single point with band energies, 2 runs (8 atoms, 75 k-points, light settings): 99 s (bands at 13 k-points) and 1.8 min (bands at 18 k-points) on 16 vCPUs (AMD EPYC).", "BoltzTraP2, band interpolation and Boltzmann transport (8 atoms, 12 bands, 215 irreducible k-points): 19 s on 4 vCPUs (AMD EPYC).", "BoltzTraP2, band interpolation and search for valleys (8 atoms, 12 bands, 215 irreducible k-points): 21 s on 4 vCPUs (AMD EPYC).", "Together these used 74 vCPU-minutes."]}}